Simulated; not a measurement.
{"formula": "C6H11I3N2", "space_group": "P-1", "property": "electric field gradients and quadrupole couplings", "method": {"name": "r²SCAN+rVV10", "program": "dft", "known_error": "In our tests on 74 crystals, 83 quadrupole couplings of various elements lay typically 10% from the measured ones, and within 25% four times in five, though small ones can be far off."}, "notes": ["The gradients are for atoms at rest. Vzz is the tensor's principal value of largest size. A coupling is the size of eQVzz/h, for the isotope's tabulated quadrupole moment Q (Stone, IAEA, INDC(NDS)-0833, 2021). A site's number counts its element's sites in the structure's order.", "Spin–orbit coupling is left out, which can move the gradients at and beside I. In our tests it moved some heavy elements' by next to nothing, and Bi's in Bi₂Se₃ by over half.", "Our tests had no ²H, and no ¹⁴N in a molecule. Where water or a CH₃, NH₃ or NH₄ group turns, a measured coupling is an average, and can be far smaller.", "The remaining notes are on the crystal's structure and ground state.", "With spin–orbit coupling a gap in r²SCAN+rVV10 is usually too narrow, so it needn't be nearer the real one than the gap without."], "caution": "The crystal's structure or ground state is in some doubt; see the notes after the results.", "structure": {"cell": {"a": 7.649, "b": 9.564, "c": 9.685, "alpha": 117.01, "beta": 92.5, "gamma": 107.04}, "sites": [["C", "2i", 0.14, 0.189, 0.1635], ["C", "2i", 0.1742, 0.8412, 0.2093], ["C", "2i", 0.177, 0.6204, 0.2774], ["C", "2i", 0.2125, 0.3735, 0.284], ["C", "2i", 0.2524, 0.5836, 0.0496], ["C", "2i", 0.2604, 0.4527, 0.0681], ["H", "2i", 0.0002, 0.1515, 0.0974], ["H", "2i", 0.0268, 0.8163, 0.1716], ["H", "2i", 0.1367, 0.6734, 0.39], ["H", "2i", 0.1311, 0.1194, 0.2278], ["H", "2i", 0.1255, 0.4021, 0.3719], ["H", "2i", 0.2204, 0.9326, 0.3349], ["H", "2i", 0.2332, 0.1554, 0.0817], ["H", "2i", 0.2583, 0.8894, 0.1421], ["H", "2i", 0.2796, 0.6128, 0.9558], ["H", "2i", 0.2983, 0.3468, 0.9933], ["H", "2i", 0.3558, 0.4137, 0.3458], ["N", "2i", 0.201, 0.6867, 0.1815], ["N", "2i", 0.2114, 0.4775, 0.2101], ["I", "2i", 0.2788, 0.2926, 0.6282], ["I", "2i", 0.302, 0.0243, 0.6904], ["I", "2i", 0.3262, 0.7435, 0.734]], "relaxed_in": "r²SCAN+rVV10", "starting_structure": "a measured one from the Crystallography Open Database"}, "values": {"sites": {"C1": {"Vzz_1e21_V_per_m2": 0.97, "asymmetry": 0.07}, "C2": {"Vzz_1e21_V_per_m2": 4.14, "asymmetry": 0.06}, "C3": {"Vzz_1e21_V_per_m2": -1.87, "asymmetry": 0.28}, "C4": {"Vzz_1e21_V_per_m2": 4.24, "asymmetry": 0.16}, "C5": {"Vzz_1e21_V_per_m2": -2.59, "asymmetry": 0.4}, "C6": {"Vzz_1e21_V_per_m2": -2.47, "asymmetry": 0.43}, "H1": {"Vzz_1e21_V_per_m2": 2.79, "asymmetry": 0.03, "isotope": "2H", "quadrupole_coupling_size_MHz": 0.193, "highest_NQR_line_MHz": 0.146}, "H2": {"Vzz_1e21_V_per_m2": 2.74, "asymmetry": 0.08, "isotope": "2H", "quadrupole_coupling_size_MHz": 0.189, "highest_NQR_line_MHz": 0.146}, "H3": {"Vzz_1e21_V_per_m2": 2.84, "asymmetry": 0.12, "isotope": "2H", "quadrupole_coupling_size_MHz": 0.196, "highest_NQR_line_MHz": 0.153}, "H4": {"Vzz_1e21_V_per_m2": 2.83, "asymmetry": 0.04, "isotope": "2H", "quadrupole_coupling_size_MHz": 0.196, "highest_NQR_line_MHz": 0.149}, "H5": {"Vzz_1e21_V_per_m2": 2.69, "asymmetry": 0.1, "isotope": "2H", "quadrupole_coupling_size_MHz": 0.186, "highest_NQR_line_MHz": 0.144}, "H6": {"Vzz_1e21_V_per_m2": 2.71, "asymmetry": 0.09, "isotope": "2H", "quadrupole_coupling_size_MHz": 0.187, "highest_NQR_line_MHz": 0.145}, "H7": {"Vzz_1e21_V_per_m2": 2.77, "asymmetry": 0.04, "isotope": "2H", "quadrupole_coupling_size_MHz": 0.191, "highest_NQR_line_MHz": 0.145}, "H8": {"Vzz_1e21_V_per_m2": 2.72, "asymmetry": 0.1, "isotope": "2H", "quadrupole_coupling_size_MHz": 0.188, "highest_NQR_line_MHz": 0.146}, "H9": {"Vzz_1e21_V_per_m2": 2.87, "asymmetry": 0.09, "isotope": "2H", "quadrupole_coupling_size_MHz": 0.198, "highest_NQR_line_MHz": 0.153}, "H10": {"Vzz_1e21_V_per_m2": 2.92, "asymmetry": 0.09, "isotope": "2H", "quadrupole_coupling_size_MHz": 0.202, "highest_NQR_line_MHz": 0.156}, "H11": {"Vzz_1e21_V_per_m2": 2.63, "asymmetry": 0.07, "isotope": "2H", "quadrupole_coupling_size_MHz": 0.182, "highest_NQR_line_MHz": 0.139}, "N1": {"Vzz_1e21_V_per_m2": -4.18, "asymmetry": 0.05, "isotope": "14N", "quadrupole_coupling_size_MHz": 2.06, "highest_NQR_line_MHz": 1.58}, "N2": {"Vzz_1e21_V_per_m2": -3.89, "asymmetry": 0.18, "isotope": "14N", "quadrupole_coupling_size_MHz": 1.92, "highest_NQR_line_MHz": 1.53}, "I1": {"Vzz_1e21_V_per_m2": 74.2, "asymmetry": 0.02, "Vzz_axis": "towards a neighbouring I", "isotope": "127I", "quadrupole_coupling_size_MHz": 1234, "highest_NQR_line_MHz": 370}, "I2": {"Vzz_1e21_V_per_m2": 136, "asymmetry": 0.05, "Vzz_axis": "towards a neighbouring I", "isotope": "127I", "quadrupole_coupling_size_MHz": 2271, "highest_NQR_line_MHz": 681}, "I3": {"Vzz_1e21_V_per_m2": 70.4, "asymmetry": 0.07, "Vzz_axis": "towards a neighbouring I", "isotope": "127I", "quadrupole_coupling_size_MHz": 1172, "highest_NQR_line_MHz": 351}}}, "ground_state": {"method": "r²SCAN+rVV10", "program": "dft", "energy_above_hull_meV_per_atom": 172, "magnetic_order": "none"}, "notes_on_the_results": {"notes": ["By Löwdin's projections, I1's p orbital along the axis of Vzz holds 1.44 electrons, and the two across it 1.96 each on average; I2's p orbital along the axis of Vzz holds 1.11 electrons, and the two across it 1.97 each on average; I3's p orbital along the axis of Vzz holds 1.46 electrons, and the two across it 1.96 each on average. These counts move charge from anions to cations, so they compare only between sites with like neighbours, and to about 0.03 electron. In our tests such counts followed large changes of a gradient, but not always those of about 10%.", "The remaining notes are on the crystal's structure and ground state.", "In our tests on crystals of molecules, so narrow a gap in r²SCAN+rVV10 was typically 25 to 40% narrower than HSE06's, which may itself be too narrow."]}, "run_times": {"this_property": ["r²SCAN+rVV10 single point with electric field gradients (44 atoms, 72 k-points): 21 s on 16 vCPUs (AMD EPYC).", "r²SCAN+rVV10 single point (44 atoms, 72 k-points): 53 s on 16 vCPUs (Intel Xeon).", "Together these used 20 vCPU-minutes."]}}